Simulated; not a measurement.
{"formula": "CsCoRuF6", "space_group": "P-1", "property": "electric field gradients and quadrupole couplings", "method": {"name": "r²SCAN+U (U = 2.3 eV on Co)", "program": "dft", "known_error": "In our tests on 74 crystals, none a known magnet or with a U, 83 quadrupole couplings lay typically 10% from the measured ones, but small ones can be far off, and in four salts with nearly degenerate d orbitals Fe's Mössbauer splittings were mostly 1.6 to 3 times too large."}, "notes": ["The gradients are for atoms at rest. Vzz is the tensor's principal value of largest size. A coupling is the size of eQVzz/h, for the isotope's tabulated quadrupole moment Q (Stone, IAEA, INDC(NDS)-0833, 2021). A site's number counts its element's sites in the structure's order.", "The gradients are those of the magnetic state, whose order, uneven filling of the orbitals or slight distortion can give a site a gradient or an asymmetry that the structure's symmetry forbids. Where it makes a site's atoms differ, the largest is given. An NQR line leaves out the hyperfine field of that order, which would split it.", "The remaining notes are on the crystal's structure and ground state.", "The crystal's structure is within 0.1 Å of space group C2/m.", "r²SCAN+U can choose the wrong magnetic order, or give one to a crystal that really has none.", "With a U, an order of the d orbitals can distort a crystal far more than it really does."], "caution": "Some of these results are doubtful; see the notes after them.", "values": {"sites": {"Cs": {"Vzz_1e21_V_per_m2": 0.46, "asymmetry": 0.21, "isotope": "133Cs", "quadrupole_coupling_size_MHz": 0.038, "highest_NQR_line_MHz": 0.008}, "Co1": {"Vzz_1e21_V_per_m2": 9.46, "asymmetry": 0.37, "Vzz_axis": "at 62° to its shortest bond (to F)", "isotope": "59Co", "quadrupole_coupling_size_MHz": 96.1, "highest_NQR_line_MHz": 20.3}, "Co2": {"Vzz_1e21_V_per_m2": 8.65, "asymmetry": 0.82, "Vzz_axis": "at 56° to its shortest bond (to F)", "isotope": "59Co", "quadrupole_coupling_size_MHz": 87.8, "highest_NQR_line_MHz": 17.5}, "Ru1": {"Vzz_1e21_V_per_m2": -21.0, "asymmetry": 0.17, "isotope": "101Ru", "quadrupole_coupling_size_MHz": 234, "highest_NQR_line_MHz": 69.7}, "Ru2": {"Vzz_1e21_V_per_m2": -21.0, "asymmetry": 0.16, "isotope": "101Ru", "quadrupole_coupling_size_MHz": 233, "highest_NQR_line_MHz": 69.6}, "F1": {"Vzz_1e21_V_per_m2": 11.8, "asymmetry": 0.39}, "F2": {"Vzz_1e21_V_per_m2": 11.8, "asymmetry": 0.4}, "F3": {"Vzz_1e21_V_per_m2": 13.5, "asymmetry": 0.69}, "F4": {"Vzz_1e21_V_per_m2": 12.1, "asymmetry": 0.46}, "F5": {"Vzz_1e21_V_per_m2": 11.9, "asymmetry": 0.45}, "F6": {"Vzz_1e21_V_per_m2": 7.47, "asymmetry": 0.41}}}, "structure": {"cell": {"a": 7.388, "b": 7.417, "c": 7.42, "alpha": 60.23, "beta": 60.54, "gamma": 60.37}, "sites": [["Cs", "2i", 0.3796, 0.3702, 0.3677], ["Co", "1a", 0, 0, 0], ["Co", "1d", 0.5, 0, 0], ["Ru", "1b", 0, 0, 0.5], ["Ru", "1c", 0, 0.5, 0], ["F", "2i", 0.0625, 0.6715, 0.0851], ["F", "2i", 0.0656, 0.0827, 0.6713], ["F", "2i", 0.0905, 0.671, 0.6715], ["F", "2i", 0.3169, 0.93, 0.3271], ["F", "2i", 0.3175, 0.3275, 0.9319], ["F", "2i", 0.3187, 0.9288, 0.9327]], "relaxed_in": "r²SCAN+U (U = 2.3 eV on Co)", "starting_structure": "a calculated one from the Alexandria database"}, "ground_state": {"method": "r²SCAN+U", "program": "dft", "energy_above_hull_meV_per_atom": 30, "magnetic_order": "ferrimagnetic", "kind_of_order_is_decided_in_this_method": false}, "notes_on_the_results": {"notes": ["By Löwdin's projections, Co1's d orbitals hold 7.18 electrons, and dxy + dx²−y² − (dxz + dyz)/2 − dz² is +0.32, with z along the axis of Vzz; Co2's d orbitals hold 7.18 electrons, and dxy + dx²−y² − (dxz + dyz)/2 − dz² is +0.32, with z along the axis of Vzz. These counts move charge from anions to cations, so they compare only between sites with like neighbours, and to about 0.03 electron. A positive imbalance makes Vzz more positive, but uneven p orbitals, which aren't counted, often outweigh it.", "Where the asymmetry is near 1, Vzz's sign and axis say little.", "The remaining notes are on the crystal's structure and ground state.", "The crystal's relaxation began in space group Imma with 18 atoms in the primitive cell, and didn't keep that symmetry.", "The magnetic order is undecided, since the lowest states are too close to rank with confidence.", "The electrons with a U may settle in several states, and this is the lowest that a search found in this cell.", "The crystal has moments on Ru, which has no U, and in our tests on such compounds the gap in r²SCAN+U was typically a third of HSE06's.", "The ground state leaves out spin–orbit coupling, which is strong on Ru, and can change or remove the moments, and with them the order and any gap."]}, "run_times": {"this_property": ["r²SCAN+U single point with electric field gradients (18 atoms, 144 k-points, spin-polarised): 96 s on 16 vCPUs (Intel Xeon).", "r²SCAN+U single point (18 atoms, 144 k-points, spin-polarised): 33 s on 16 vCPUs (AMD EPYC).", "Together these used 34 vCPU-minutes."]}}